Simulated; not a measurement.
{"formula": "Y6N3SeS2", "space_group": "C2/m", "property": "relaxed structure and formation energy", "method": {"name": "r²SCAN", "program": "dft", "known_error": "On compounds other than oxides and halides in our tests, it missed measured formation enthalpies by 0.06 eV per atom and volumes by 1.6% on average. Its competing phases and elements may have used any of our builds. Put on one zero, their energies agreed within 0.13 meV per atom in nine of ten, but about one magnetic run in fifty ended in another state."}, "notes": ["A learned potential took the relaxation's first steps, and DFT finished it. No distortion of lower symmetry was looked for, except any that an order of spins or orbitals brings, so the crystal may be unstable against one.", "The hull is built from a list of measured and predicted phases of these elements, in the same method. Most of those were relaxed by a learned potential and then loosely by DFT, which in a few left the potential's cell as it was.", "In our tests the cohesive energies of 22 transition metals missed by 0.4 eV per atom on average, and a compound carries its elements' errors in proportion.", "The states at the Fermi level are averaged over about 0.1 eV.", "A label such as Y1 counts that element's sites, in the structure's order.", "Our list of phases has no other structure of this formula, so none was compared."], "structure": {"cell": {"a": 16.427, "b": 3.641, "c": 7.584, "beta": 106.55}, "sites": [["Y", "4i", 0.1584, 0, 0.1055], ["Y", "4i", 0.1781, 0, 0.5612], ["Y", "4i", 0.49, 0, 0.7794], ["N", "2a", 0, 0, 0], ["N", "4i", 0.3329, 0, 0.6683], ["Se", "2c", 0, 0, 0.5], ["S", "4i", 0.3334, 0, 0.1672]], "relaxed_in": "r²SCAN", "before_relaxation": {"source": "a calculated one from the Alexandria database", "space_group": "C2/m", "cell": {"a": 16.52, "b": 3.654, "c": 7.615, "beta": 106.77}, "sites": [["Y", "4i", 0.1584, 0, 0.1048], ["Y", "4i", 0.1783, 0, 0.5613], ["Y", "4i", 0.4896, 0, 0.7791], ["N", "2a", 0, 0, 0], ["N", "4i", 0.3329, 0, 0.6687], ["Se", "2c", 0, 0, 0.5], ["S", "4i", 0.3336, 0, 0.1678]]}}, "values": {"formation_energy_eV_per_atom": -2.044, "energy_above_hull_meV_per_atom": 31, "cohesive_energy_eV_per_atom": 6.0, "band_gap_eV": 0.0, "states_at_fermi_level_per_eV_per_atom": 0.33, "unenhanced_sommerfeld_coefficient_mJ_per_K2_per_mol_of_atoms": 0.77, "density_g_per_cm3": 5.49, "volume_Å3_per_atom": 18.12, "magnetic_order": "none", "dimensions_of_bonding": 3, "is_polar": false, "nearest_neighbours_Å": {"Y–N": 2.44, "Y–S": 2.78, "Y–Se": 2.83}, "neighbours": {"Y1": "3 N (2 at 2.48 and 1 at 2.49 Å), 3 S (1 at 2.78 and 2 at 2.79 Å) and 9 Y at 3.35 to 3.64 Å [YN₃S₃ octahedron, angles 82 to 95°]", "Y2": "3 N (1 at 2.44 and 2 at 2.49 Å), 2 S at 2.80 Å, 1 Se at 2.83 Å and 9 Y at 3.32 to 3.68 Å [YN₃S₂Se octahedron, angles 81 to 95°]", "Y3": "3 N (2 at 2.45 and 1 at 2.48 Å), 1 S at 2.81 Å, 2 Se at 2.83 Å and 9 Y at 3.27 to 3.68 Å [YN₃SSe₂ octahedron, angles 80 to 96°]", "N1 and N2": "6 Y at 2.44 to 2.49 Å", "Se": "6 Y at 2.83 Å", "S": "6 Y at 2.78 to 2.81 Å"}, "lowest_mixture_of_other_formulas": [{"formula": "Y3N2S", "space_group": "P-3m1", "share_of_atoms": 0.5, "formation_energy_eV_per_atom": -2.062, "structure_is_from": "OQMD"}, {"formula": "Y2SeS", "space_group": "R-3m", "share_of_atoms": 0.333, "formation_energy_eV_per_atom": -2.153, "structure_is_from": "Alexandria"}, {"formula": "YN", "space_group": "Fm-3m", "share_of_atoms": 0.167, "formation_energy_eV_per_atom": -1.959, "structure_is_from": "the Materials Project"}], "energy_above_that_mixture_meV_per_atom": 31}, "notes_on_the_results": {"notes": ["Through its 3 N and 3 S, Y1 shares edges with 12 Y, and corners with 6 Y (Y–N/S–Y 179 to 180°). Through its 3 N, 1 Se and 2 S, Y2 shares edges with 12 Y, and corners with 6 Y (Y–N/S/Se–Y 179 to 180°). Through its 3 N, 2 Se and 1 S, Y3 shares edges with 12 Y, and corners with 6 Y (Y–N/S/Se–Y 179 to 180°).", "The formation energy is relative to hcp Y (ferromagnetic in r²SCAN, unlike the real metal; the moments lower that metal by about 40 meV per Y atom), N₂ molecules, trigonal Se and orthorhombic S₈.", "No lower state came from starting with parallel spins."]}, "run_times": {"relaxation_and_ground_state": ["The learned potential PET-MAD, first guess at the structure, which DFT may not use (12 atoms): 15 s on 4 vCPUs (AMD EPYC).", "r²SCAN single point, 2 runs (12 atoms): 13 s (160 k-points, light settings) and 20 s (60 k-points, spin-polarised) on 4 vCPUs (AMD EPYC).", "r²SCAN single point, 3 runs (12 atoms): from 9 s (160 k-points, spin-polarised, light settings) to 12 s (441 k-points) on 16 vCPUs (AMD EPYC), summing to 30 s.", "r²SCAN relaxation, 2 runs (12 atoms): 13 s (200 k-points, 5 steps) and 20 s (441 k-points, 4 steps) on 16 vCPUs (AMD EPYC).", "r²SCAN single point with band energies (12 atoms, 240 k-points, bands at 282 k-points): 13 s on 16 vCPUs (AMD EPYC).", "Together these used 23 vCPU-minutes."]}}